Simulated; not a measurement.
{"formula": "TaNiRuPt", "space_group": "Pmmm", "property": "electric field gradients and quadrupole couplings", "method": {"name": "r²SCAN", "program": "our DFT code", "known_error": "These runs use our DFT code's usual PAW data, as the ground state did."}, "notes": ["The gradients are for atoms at rest. Vzz is the tensor's principal value of largest size. A coupling is the size of eQVzz/h, for the isotope's tabulated quadrupole moment Q (Stone, IAEA, INDC(NDS)-0833, 2021).", "Spin–orbit coupling is left out, which can move the gradients at and beside Ta and Pt. In our tests it moved some heavy elements' by next to nothing, and Bi's in Bi₂Se₃ by over half.", "We haven't compared a gradient at Pt with measurement, so the known error doesn't cover it.", "The gradients are those of the magnetic state, whose order, uneven filling of the orbitals or slight distortion can give a site a gradient or an asymmetry that the structure's symmetry forbids. Where it makes a site's atoms differ, the largest is given. An NQR line leaves out the hyperfine field of that order, which would split it."], "caution": "Some of these results are doubtful; see the notes after them.", "values": {"sites": {"Ta": {"Vzz_1e21_V_per_m2": -4.47, "asymmetry": 0.43, "isotope": "181Ta", "quadrupole_coupling_size_MHz": 343, "highest_NQR_line_MHz": 72.0}, "Ni": {"Vzz_1e21_V_per_m2": 2.37, "asymmetry": 0.86, "isotope": "61Ni", "quadrupole_coupling_size_MHz": 9.29, "highest_NQR_line_MHz": 5.19}, "Ru": {"Vzz_1e21_V_per_m2": -5.63, "asymmetry": 0.94, "isotope": "101Ru", "quadrupole_coupling_size_MHz": 62.6, "highest_NQR_line_MHz": 16.7}, "Pt": {"Vzz_1e21_V_per_m2": 14.2, "asymmetry": 0.54, "Vzz_axis": "along a"}}}, "structure": {"cell": {"a": 3.709, "b": 3.775, "c": 4.02}, "sites": [["Ta", "1a", 0, 0, 0], ["Ni", "1g", 0, 0.5, 0.5], ["Ru", "1f", 0.5, 0.5, 0], ["Pt", "1d", 0.5, 0, 0.5]], "relaxed_in": "r²SCAN", "starting_structure": "a calculated one from the Alexandria database"}, "ground_state": {"method": "r²SCAN", "program": "our DFT code", "energy_above_hull_meV_per_atom": 12, "magnetic_order": "ferromagnetic"}, "notes_on_the_results": {"notes": ["By Löwdin's projections in our DFT code, Pt's d orbitals hold 8.86 electrons, and dxy + dx²−y² − (dxz + dyz)/2 − dz² is 0.00, with z along the axis of Vzz. These counts move charge from anions to cations, so they compare only between sites with like neighbours, and to about 0.03 electron. A positive imbalance makes Vzz more positive, but uneven p orbitals, which aren't counted, often outweigh it.", "The gradient at Pt is what is left of large parts that cancel.", "The gradient at Ni is less sure than the known error says. In our repeats of gradients over 0.3 × 10²¹ V/m² that passed our other checks, our DFT code's and VASP's sizes differed by over a quarter at 17 of 48 sites of Ni, against 4% of the sites of most other elements.", "At Ta, Ni and Ru, a coarser mesh of k-points may change the gradient by up to a quarter, or by 0.04 × 10²¹ V/m² where it is small.", "Where the asymmetry is near 1, Vzz's sign and axis say little.", "The remaining notes are on the crystal's structure and ground state.", "DFT often gives a metal weak moments that the real one lacks, so this one's may not be real."]}, "run_times": {"this_property": ["Our DFT code, r²SCAN single point with electric field gradients (4 atoms, 17,556 k-points, spin-polarised): 88 s on 16 vCPUs (Intel Xeon).", "Our DFT code, r²SCAN single point with electric field gradients on a coarser k-mesh as a check (4 atoms, 6,600 k-points, spin-polarised): 40 s on 16 vCPUs (Intel Xeon).", "Our DFT code, r²SCAN single point (4 atoms, 4,050 k-points, spin-polarised): 43 s on 16 vCPUs (AMD EPYC).", "Together these used 46 vCPU-minutes."]}}